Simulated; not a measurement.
{"formula": "CsZnCrCl6", "space_group": "P312", "property": "magnetocrystalline anisotropy and orbital moments", "method": {"name": "r²SCAN with spin–orbit coupling, in the projected form, by second variation", "program": "dft", "known_error": "On insulators with first-row d³ or high-spin d⁵ ions in our tests, it missed the measured anisotropy by up to 0.35 meV per magnetic atom. On eight of those in the DFT code, second variation missed by up to 0.13 meV, which was half of that crystal's measured value, and gave the wrong sign for one with a tiny anisotropy. r²SCAN has no unique form for spins that can tilt. On 60 random magnets with small cells, in the DFT code but with older PAW data and coarser k-meshes, the spin–orbit part in its multicollinear form, which we trust less, differed from the projected form's by a median of 21%, and had the other sign for 6. In the projected form, second variation came within 10% of self-consistent runs for 56 of the 58 of those that had both."}, "notes": ["These values belong to the calculated collinear order, which may well not be the real one, and another order would have others.", "Spin–orbit coupling is added to the collinear state by second variation. In r²SCAN the spin moments within atomic spheres are Cr ±2.69 μB. This calculation leaves out the U, so its moments and gap differ from the ground state's. Without spin–orbit coupling, and on a rough k-mesh, the gap is about 2.9 eV.", "The anisotropy is for 0 K, and includes the dipolar energy. We haven't tested the orbital moments against measurements.", "The remaining notes are on the crystal's structure and ground state.", "In our tests on five chlorides and bromides, the gap in r²SCAN with a U was up to 1.5 eV too narrow.", "r²SCAN+U+rVV10 can choose the wrong magnetic order, or give one to a crystal that really has none."], "caution": "The crystal's structure or ground state is in some doubt; see the notes after the results.", "structure": {"cell": {"a": 6.21, "c": 7.82}, "sites": [["Cs", "1a", 0, 0, 0], ["Zn", "1d", "1/3", "2/3", 0.5], ["Cr", "1f", "2/3", "1/3", 0.5], ["Cl", "6l", 0.3701, 0.0112, 0.326]], "relaxed_in": "r²SCAN+U+rVV10 (U = 1 eV on Cr)", "starting_structure": "a calculated one from the Alexandria database"}, "values": {"anisotropy_constant_MJ_per_m3": 0.0055, "anisotropy_energy_meV_per_magnetic_atom": 0.0089, "easy_axis": "[1 0 −0.01]", "hard_axis": "[0.02 0 1]", "direction_is_clear_of_the_known_error": false, "orbital_moments_μB": {"spins along [1 0 −0.01]": {"Cr": -0.017}, "spins along [120]": {"Cr": -0.017}}}, "ground_state": {"method": "r²SCAN+U+rVV10", "program": "dft", "energy_above_hull_meV_per_atom": 46, "magnetic_order": "antiferromagnetic", "kind_of_order_is_decided_in_this_method": false}, "notes_on_the_results": {"notes": ["In the calculated order, spins are opposed in 2/3 of the Cr–Cr pairs at 6.21 Å and in all at 7.82 Å. The real crystal's pattern can be another.", "The easiest direction comes out as [1 0 −0.01]. Spins along [120] cost 0.0089 meV per magnetic atom more, and along [0.02 0 1], the hardest, 0.0124. The barrier between the first two is K = 0.0055 MJ/m³. K is less than semilocal functionals usually miss by in an insulator, so which direction is easier isn't settled. The order has less symmetry than the crystal, and this is for the domain whose spins are reversed by the shortest step along [110] and kept by that along a.", "In meV per magnetic atom, the energy along [120] less that along [1 0 −0.01] is made of −0.0003 from spin–orbit coupling in second variation and +0.0092 from the dipolar fields between the atoms (without a sample's shape). Half the change in each element's spin–orbit energy is Cs +0.0000, Zn +0.0000, Cr +0.0001, Cl −0.0004. That splits what two elements cause together equally between them, and would add up to the first part if second order were exact.", "Orbital moments are means over a site's atoms, projected on orthogonalised (Löwdin) atomic orbitals, in second variation, and positive where parallel to the atom's spin.", "The dipolar part is summed over the spin density of the run without spin–orbit coupling. It leaves out each atom's field on itself, taking an atom to be all the points that lie nearest to it.", "In its projected form, r²SCAN sees the spin density only along the direction that is being tested, so a tilt of the spins away from that direction has no exchange field.", "The finest k-mesh has 240 points, with a smearing of 0.05 eV. The directions are compared by their free energies at that smearing. The PAW data and the cutoff, of 528 eV, are the defaults of the DFT code.", "The remaining notes are on the crystal's structure and ground state.", "The magnetic order is undecided, since the lowest states are too close to rank with confidence.", "The gap depends on the order: in r²SCAN+U+rVV10 and on the same k-points, another state, with a net moment of 3.0 μB per formula unit, has a gap that is 0.07 eV narrower."]}, "run_times": {"this_property": ["r²SCAN single point (18 atoms, 30 k-points, spin-polarised): 24 s on 4 vCPUs (Intel Xeon).", "NumPy and SciPy, dipolar sum over the spin density: 14 s on 4 vCPUs (Intel Xeon).", "r²SCAN single point with force-theorem magnetic anisotropy, continued from the converged state, 2 runs (18 atoms, 30 k-points, spin-polarised): 1.9 min and 5.8 min (240-point k-mesh for the non-self-consistent bands) on 4 vCPUs (Intel Xeon).", "Together these used 34 vCPU-minutes."]}}